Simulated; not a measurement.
{"formula": "CdS", "space_group": "Fm-3m", "property": "point defect", "of": {"defect": "interstitial S"}, "method": {"name": "HSE06 supercell at one k-point, with the atoms held where r²SCAN left them after a search in PBEsol, and corrected for its size", "program": "VASP 6.6.1, with our DFT code for the band gap and the permittivities, and pydefect 0.10.1 for the correction"}, "notes": ["Charges from 0 to −2 were calculated, in a supercell of 54 atoms whose images lie 11.6 Å apart. There, at one mean-value k-point, away from Γ, VASP relaxed seven defect structures with PBEsol, and then, with r²SCAN, the best at each charge that the defect held. A relaxation stops, often at its first step in the second functional, once it is predicted to gain under 4 meV more in the first or 8 meV in the second, and that gain is counted. One that runs out of steps may have up to 50 meV left. The size correction (after Kumagai and Oba) uses a static permittivity of 29.", "VASP then ran HSE06 on one of the defect's structures and on the perfect cell, with the atoms held. Those are the states that were stable in r²SCAN or might become so, and the hybrid hasn't tested any other charge. The valence-band top is the perfect cell's highest level, moved by r²SCAN's step from its k-point to the true top, and the gap of 1.2 eV is HSE06's by our DFT code.", "Only the nearest neighbours are listed, so longer bonds may be left out.", "The remaining notes are on the crystal's structure and ground state.", "A real form can lie above another if it is made at high pressure or temperature. DFT can also misrank two forms, as r²SCAN puts rutile above anatase, and hcp Co above bcc."], "caution": "The crystal's structure or ground state is in some doubt; see the notes after the results.", "structure": {"cell": {"a": 5.453}, "sites": [["Cd", "4a", 0, 0, 0], ["S", "4b", 0.5, 0.5, 0.5]], "relaxed_in": "r²SCAN", "starting_structure": "a calculated one from the Materials Project"}, "values": {"host_band_gap_eV": 1.24, "stable_charges": [0], "further_charges_may_be_stable": true, "transition_levels": []}, "ground_state": {"method": "r²SCAN", "program": "our DFT code", "energy_above_hull_meV_per_atom": 80, "magnetic_order": "none"}, "notes_on_the_results": {"notes": ["The defect is neutral at every Fermi level, with no level found in the gap. No positive state was found to be stable in the gap. No negative state was found to be stable in the gap.", "Counting from the valence-band top, the study from r²SCAN's energies, in the same gap, has no level in the gap.", "At a charge of 0, it has 1 S at 1.98 Å, and one S atom has moved 1.0 Å away from it.", "No run was made at a positive charge, since the search stops where PBEsol shows no level of the defect's own for more holes, so such a state isn't ruled out.", "The remaining notes are on the crystal's structure and ground state.", "The crystal lies 80 meV per atom above another structure of this formula, a measured one (COD 1011054) in space group P6_3mc.", "At its size, the gap in r²SCAN is typically 20 to 40% too narrow, by our tests, and can be under half the real one."], "on_the_method": {"known_error": "This sort of defect wasn't checked systematically, but donors' levels deeper than 0.1 eV were 0.3 eV from measured ones on average, and anion vacancies' 0.5 eV."}}, "run_times": {"this_property": ["Our DFT code, r²SCAN single point (2 atoms, 6×6×6 k-mesh): 4 s on 4 vCPUs (Intel Xeon Platinum 8259CL).", "Our DFT code, HSE06 single point with band energies (2 atoms, 7×7×7 k-mesh, bands at 3 k-points): 32 s on 16 vCPUs (AMD EPYC).", "Our DFT code, r²SCAN single point with band energies (2 atoms, 432 k-points, bands at 4 k-points): 4 s on 4 vCPUs (AMD EPYC).", "Our DFT code, r²SCAN DFPT Γ-point phonons, permittivity and Born charges with their ground state (2 atoms, 7×7×7 k-mesh, further k-points of its own for the field's response): 11 s on 4 vCPUs (AMD EPYC).", "pydefect, finite-size charge corrections, 4 runs: 2 to 3 s each on 4 vCPUs (AMD EPYC), summing to 10 s.", "Its runs, timed or not, include those on the perfect crystal, and the semilocal search for the defect's structures."]}}